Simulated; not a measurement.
{"formula": "Zr5PdIn4", "space_group": "P4/mmm", "property": "plasma frequency and Fermi velocity", "method": {"name": "r²SCAN", "program": "The DFT code and BoltzTraP2 26.3.1", "known_error": "In our tests on 28 metals, its plasma frequencies missed the measured ones by 13% in the median and were mostly too high, most of all in the magnets Fe and FeSn, at 1.7 and 2.6 times the measured."}, "notes": ["BoltzTraP2 interpolated the bands from 1617 irreducible k-points. The sums over the Fermi surface are at 300 K, without spin–orbit coupling. The plasma frequency is Drude's, unscreened. All electrons are taken to have one mean free path λ, which isn't calculated. Correlations that make electrons heavier are left out."], "values": {"plasma_frequency_eV": 4.12, "rms_fermi_velocity_1e5_m_per_s": 4.77, "resistivity_times_mean_free_path_1e-16_ohm_m2": 14.5, "lowest_plasma_frequency_eV": 3.06, "highest_plasma_frequency_eV": 4.56, "resistivity_times_mean_free_path_along_best_axis_1e-16_ohm_m2": 11.9, "resistivity_times_mean_free_path_along_worst_axis_1e-16_ohm_m2": 26.0}, "structure": {"cell": {"a": 3.138, "c": 21.52}, "sites": [["Zr", "1a", 0, 0, 0], ["Zr", "2g", 0, 0, 0.2071], ["Zr", "2g", 0, 0, 0.4132], ["Pd", "1d", 0.5, 0.5, 0.5], ["In", "2h", 0.5, 0.5, 0.1035], ["In", "2h", 0.5, 0.5, 0.3102]], "relaxed_in": "r²SCAN", "starting_structure": "a calculated one from the Alexandria database"}, "ground_state": {"method": "r²SCAN", "program": "dft", "energy_above_hull_meV_per_atom": 30, "magnetic_order": "none"}, "notes_on_the_results": {"notes": ["The plasma frequency is 4.56 eV in the ab plane and 3.06 along c, with a root mean square of 4.12. On their own k-mesh, these sums have 0.61 states per eV and atom at the Fermi level.", "The resistivity times λ is 11.9 × 10⁻¹⁶ Ω m² in the ab plane and 26.0 along c, with a harmonic mean of 14.5."]}, "run_times": {"this_property": ["r²SCAN single point with band energies (10 atoms, 200 k-points, bands at 63 k-points): 26 s on 4 vCPUs (AMD EPYC).", "r²SCAN single point with band energies, 8 runs (10 atoms, 200 k-points): from 9 s (bands at 120 k-points) to 37 s (bands at 1,617 k-points) on 16 vCPUs (AMD EPYC), summing to 2.5 min.", "BoltzTraP2, band interpolation and Boltzmann transport, 5 runs (10 atoms, 11 bands): from 6 s (63 irreducible k-points) to 29 s (1,617 irreducible k-points) on 4 vCPUs (AMD EPYC), summing to 62 s.", "Together these used 46 vCPU-minutes."]}}